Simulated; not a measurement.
{"formula": "Ba2RhPd", "space_group": "P2_1/m", "property": "optical response and colour of a metal", "method": {"name": "r²SCAN", "program": "dft", "known_error": "In our tests on 21 metals, its reflectance near 633 nm missed the measured one by 4 percentage points in the median, but by 19 to 28 in copper, TiN and AuAl₂, and in an earlier test by 38 in VN."}, "notes": ["The spectrum is that of independent particles, without local fields or spin–orbit coupling. The free electrons' damping isn't calculated, but taken as 0.1 eV. The transitions between bands are smeared by 0.1 eV, and their lifetimes, which would smooth peaks and dips, are left out.", "A reflectance is a flat surface's at normal incidence, and the colour is that of its mirror reflection in daylight. They and ε are means over polarisations. The film is free-standing and has that mean ε, and the sunlight is AM1.5G. The sphere is far smaller than the wavelength, and a value for a range is a mean over photon energy.", "The lowest plasmon is taken as the first energy at which ε₁ rises through zero with an ε₂ under 2, or under 5 if that zero is sharp. The strongest peak of energy loss can lie far higher."], "structure": {"cell": {"a": 5.738, "b": 4.949, "c": 8.842, "beta": 101.53}, "sites": [["Ba", "2e", 0.2181, 0.25, 0.4335], ["Ba", "2e", 0.719, 0.25, 0.921], ["Rh", "2e", 0.2049, 0.25, 0.7642], ["Pd", "2e", 0.682, 0.25, 0.271]], "relaxed_in": "r²SCAN", "starting_structure": "a calculated one from the Alexandria database"}, "values": {"unscreened_plasma_energy_of_free_electrons_eV": 2.95, "least_unscreened_plasma_energy_over_polarisations_eV": 1.9, "polarisation_of_plasmon_and_onset": "in the direction in which the crystal conducts best", "lowest_plasmon_eV": 7.13, "interband_onset_eV": null, "reflectance_percent": {"450 nm": 47, "550 nm": 45, "633 nm": 46, "650 nm": 47}, "permittivity_at_633_nm": {"ε1": 5.9, "ε2": 15}, "interband_ε2": {"0.5 eV": 3.8, "0.75 eV": 7.9, "1 eV": 7.9, "1.25 eV": 9.3, "1.5 eV": 14, "2 eV": 14, "3 eV": 13, "5 eV": 3.9}, "colour_CIELAB": {"L*": 73, "a*": 2, "b*": -1, "C*": 2}, "sunlight_absorbed_by_an_opaque_piece_percent": 55, "daylight_through_a_10_nm_film_percent": 32, "width_of_hyperbolic_range_eV": 0.09, "absorption_of_a_small_sphere_in_water_um2_per_um3": {"400 to 700 nm": 16, "700 to 1350 nm": 4.4}, "mean_interband_ε2_from_800_to_2500_nm": 8.8}, "ground_state": {"method": "r²SCAN", "program": "dft", "energy_above_hull_meV_per_atom": 66, "magnetic_order": "none"}, "notes_on_the_results": {"notes": ["The free electrons' plasma energy is 2.95 eV (4.3 along b, 2.0 perpendicular to the ab plane and 1.9 along a). The plasmon is given for light polarised in the direction in which the crystal conducts best. That polarisation's ε₁ first rises through zero at 1.04 eV, but with an ε₂ of 15 that is too damped to count as a plasmon. The lowest zero that is sharp, or has little loss, is the plasmon at 7.13 eV.", "Up to 8 eV, the mean ε₂ of the transitions between bands has a local peak of 15 at 1.8 eV. For light polarised in the direction in which the crystal conducts best, the ε₂ of the transitions between bands is already over 1 at 0.3 eV, the lowest energy that is looked at, so no onset is given. A clear window, in which it stays under 1 just above the plasmon, is looked for only where the plasmon lies under 5 eV.", "At 633 nm, by axis, ε is −2.5 + 14i along b, 8.1 + 18i at 41° from c and 12 + 12i at 30° from a. Depending on the polarisation, the reflectance runs from 41 to 52%, a contrast of 11 points.", "The absorption of a small sphere of it in water has no strong, clear peak between 0.5 and 5 eV, but rises to 103 μm² per μm³ by 5 eV. The sphere's plasmon needs ε₁ near −3.5 and a small ε₂.", "From 0.57 eV to 0.66 eV the crystal is hyperbolic: ε₁ is negative for one polarisation and positive for another, and in both larger in size than ε₂. The loss matters least at 0.61 eV, where ε is −24 + 18i along b and 5.1 + 3.8i at 24° from a. Its lower end is set by the positive ε₁, and just beyond it ε is 6.0 + 6.1i at 36° from c. Its upper end is set by the negative ε₁, and just beyond it ε is −18 + 18i along b."]}, "run_times": {"this_property": ["r²SCAN single point with independent-particle optics (8 atoms, 240 k-points, 120-point k-mesh for the optics, 163 bands, k·p interpolation between the k-points): 1.7 min on 4 vCPUs (AMD EPYC)."]}}